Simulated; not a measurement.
{"step": "Ti(CH3CH(CH3)O)4* → Ti(CH3CH(CH3)O)3* + CH3CH(CH3)O*", "covered_by": "H*, 24 in the cell, or 13.2 a nm²", "face": "C54-TiSi₂(111)", "about": "Part of a network of reactions for the thermal atomic layer deposition of TiSi2 on itself. The slab was cut from the crystal at rev-vdW-DF2's lattice (a = 4.805, b = 8.267, c = 8.541 Å), and is 6.9 Å thick, with its lowest 42% of atoms held and Si outermost. In rev-vdW-DF2 it had the lowest surface energy of 26 endings of 9 low-index faces that aren't polar, each in its smallest cell, at chemical potentials midway between those of the film's equilibria with its two neighbouring solids. In rev-vdW-DF2's tests of this slab with Cl, CO and an adatom, a finer k-mesh than the energies' moved an energy of adsorption by up to 0.01 eV (1.1%), a wider cell (where the site was the same) by 0.006 eV (0.5%), and more held layers by 0.04 eV (3.5%), where the percentages are of those energies' mean size. The film is taken to be this form of the crystal, though it may grow in another, or be amorphous.", "method": "Plane-wave PAW DFT in our DFT code. rev-vdW-DF2 made the structures and vibrations, from starts that learned potentials proposed, and r²SCAN+rVV10, optB88-vdW and RPBE are single points on those structures. optB88-vdW is close kin to rev-vdW-DF2, so their agreement shows little. RPBE has no dispersion, so it binds large fragments too weakly, to the slab and to each other. A star marks what is adsorbed. Energies are electronic, with no zero-point energy unless they say so. PET-MAD ran with D3 dispersion. The slab is Ti32Si64, with its lowest 40 atoms held, in a cell of 1.82 nm² by 27.5 Å, with a dipole correction. Its k-mesh is 2×2 shifted for structures and 2×2 shifted for energies, which are extrapolated from a Gaussian smearing of 0.2 eV. Each energy had a search for lower electronic states. rev-vdW-DF2's also tested for a magnet, and the other methods have spin only where it found one. In a bond or a structure the slab's atoms are marked (s) and the layer's (l), and z is from the slab's highest atom under the layer alone. Atoms count as bonded within 1.22 times the sum of their covalent radii plus 0.1 Å, and hollows of different stacking aren't told apart. Wavenumbers are with the slab held still, so by the reduced mass the stretch of a bond to one of its atoms is too low, by up to about half where that atom is much the lighter. The layer is held still too, so the stretch of a heavy atom's bond to one of its light atoms can be several times too low. The layer's copies are spectators, and whatever the equation names is added to them. Every structure has that same count, which stay whole on the slab but are arranged anew, and its energy is taken against the layer alone, as its own search arranged it, which needn't be the lowest way. What is added can squeeze the spectators into the rest of a small cell, which can cost more than on a wide face at this coverage. Only a metal atom that is added, bare or in a complex, may bond to spectators, and not if one of its ligands is their like. Any other bond to one counts as another species, and so as another step. Whether such a layer would form, or last at a process's temperature, isn't tested here. Each reactant and product is at its lowest found, in a cell of its own with the whole layer. But Ti(CH3CH(CH3)O)4* was sought by landing the free molecule, so a lower form may lie behind a barrier. A path may pass through such a form, and the values still count from the given one.", "the_layer_alone_in_rev-vdW-DF2": {"copies_by_their_bonds": {"H to 1 Si and 1 Ti": 18, "H to 1 Si": 5, "H to 1 Si and 2 Ti": 1}, "it_rebuilds_the_face": "It moves atoms of the slab by up to about 1.4 Å."}, "search": "The learned potential PET-MAD began 18 scans and 40 guesses with the bonds half made, tried tops in 96 further arrangements of the spectators, and refined the lowest. DFT tried 2 of its lowest paths, and a lower one may exist. Moves between sites, of the spectators too, are taken to be faster than the step.", "known_errors": ["Against 15 barriers of small molecules on Ru, Rh, Ir and NiAl, derived from measurements (three are those of functionals that match molecular beams, one of them RPBE), the mean absolute error was 0.41 eV (46% of the mean size) in rev-vdW-DF2, 0.50 (55%) in r²SCAN+rVV10, 0.35 (39%) in optB88-vdW and 0.16 (18%) in RPBE. On average rev-vdW-DF2 put the 7 from the gas 0.56 eV (77%) too low, the 5 splittings on the surface 0.29 eV (31%) too low and the 3 recombinations 0.28 eV (22%) too high. In rev-vdW-DF2, 29 differences between them of over 0.2 eV (0.87 on average) were 58% off, and 86% had the right sign. So rev-vdW-DF2 missed our pass mark (0.2 eV and 25%, with differences under 50% off and 85% right in sign). RPBE met it. Trends between faces are barely tested. No measured case had a halogen, a precursor or a large ligand, or was on Mo or a silicide.", "In all 26 whole reactions that were checked against tabulated enthalpies (of metal halides, carbonyls and RuO₄), all four methods put the way from the gaseous precursor to the film too far uphill, by a mean 1.6 to 1.9 eV a molecule (47% to 57% of the mean size). Their spread doesn't show this error, and how it's shared among the steps is unknown.", "That check is of clean faces. Among spectators only two values were checked, water's binding among O on Ru and CO's barrier to burning among O on Rh (with 0.44 of a layer, against the measured 0.5), and the mean absolute error was 0.18 eV (20% of the mean size) in rev-vdW-DF2, 0.33 (37%) in r²SCAN+rVV10, 0.18 (21%) in optB88-vdW and 0.27 (30%) in RPBE. These are too few for a pass.", "A lower arrangement may exist. A fragment that is no step's reactant has seldom had such a start.", "Of 161 random states and tops on covered faces, a search twice as long from another seed found one lower by over 0.1 eV for 29 (18%), by 1.12 eV at most, and only a higher one for 25. It found one for 1 of the 2 that had none.", "In 14 random cases with no spin in the narrower cells, VASP's r²SCAN+rVV10 gave the saddles' heights over their two ends within 0.008 eV of this program's on average (1.0% of their mean size), and 0.04 eV at worst."], "outcome": "The top is a saddle that was converged on DFT's forces, with a negative curvature along its mode. DFT relaxations from its two sides gave the structures before and after it. Those could stop at 0.05 eV/Å, so either may be a shelf and no true minimum.", "top_above_the_reactants_eV": {"covered": {"r²SCAN+rVV10": 1.45, "optB88-vdW": 1.35, "RPBE": 1.27}, "clean": {"rev-vdW-DF2": 1.4, "optB88-vdW": 1.44, "RPBE": 1.27}}, "top_above_the_free_molecule_eV": {"covered": {"r²SCAN+rVV10": -0.41, "optB88-vdW": -0.85, "RPBE": 1.91, "signs": "differ, but only by RPBE's"}, "clean": {"rev-vdW-DF2": -0.52, "r²SCAN+rVV10": -0.62, "optB88-vdW": -0.73, "RPBE": 1.58}}, "rise_of_the_top_from_the_clean_face_eV": {"r²SCAN+rVV10": 0.21, "optB88-vdW": -0.13, "RPBE": 0.33, "signs": "differ"}, "rates": {"about": "By transition-state theory, at kT/h over the highest in free energy of the top and the two sides, with no tunnelling, diffusion or count of equivalent paths. Where two fragments meet, a constant is per site, and is to be multiplied by both coverages. The adsorbate's atoms vibrate harmonically on a rigid slab, with imaginary modes and those under 50 cm⁻¹ raised to that, which understates the entropy of what is loosely bound. They leave out the layer's own vibrations and the entropy of its arrangements. The products apart have no energy here, so no rise to them is counted.", "°C": [200, 300, 400], "forward": {"rev-vdW-DF2_zero_point_change_to_the_top_eV": -0.02, "rev-vdW-DF2_prefactor_over_the_top_at_300_°C_per_s": "1.8e+13", "log10_rate_constant_per_s": {"rev-vdW-DF2": [-2.1, 0.6, 2.5], "r²SCAN+rVV10": [-2.0, 0.7, 2.6], "optB88-vdW": [-0.9, 1.6, 3.3], "RPBE": [-0.1, 2.3, 3.9], "range": [2.0, 1.7, 1.4], "range_without_RPBE": [1.2, 1.0, 0.8]}}, "from_the_gas": {"about": "Of an ideal gas that is trapped at every collision, and then either leaves or takes this step, on 15 sites a nm². It assumes a free way to where the path begins, which may be a ready hole in the layer, so the real chance may be orders of magnitude lower.", "collisions_per_site_and_s_at_10_Pa": [4800.0, 4400.0, 4000.0], "log10_chance_per_collision_if_the_way_in_is_free": {"rev-vdW-DF2": [-3.9, -4.7, -5.1], "r²SCAN+rVV10": [-4.9, -5.5, -5.8], "optB88-vdW": [-0.4, -1.5, -2.5], "RPBE": [-29.6, -25.8, -23.2], "range": [29.2, 24.3, 20.7], "range_without_RPBE": [4.5, 4.0, 3.3]}}}, "in_rev-vdW-DF2": {"apart": {"Ti(CH3CH(CH3)O)4*": "Ti to 2 Si and 1 Ti; O to 1 Si (×2); Ti to a spectator's H (×2)"}, "along_the_path": {"before": {"eV_against_the_top_on_the_structures_mesh": -0.78, "parting_Ti1–O12_Å": 2.14, "bonded": "Ti to 1 Si; O to 1 Si"}, "top": {"eV_against_the_top_on_the_structures_mesh": 0.0, "parting_Ti1–O12_Å": 3.87, "bonded": "Ti to 2 Si and 1 Ti; O to 1 Si"}, "after": {"eV_against_the_top_on_the_structures_mesh": -0.24, "parting_Ti1–O12_Å": 3.88, "bonded": "Ti to 2 Si and 1 Ti; O to 2 Si"}}, "at_the_top": {"bonds_to_the_slab_Å": {"Ti1–Si(s)": [3.08, 3.14], "Ti1–Ti(s)": [3.16], "O12–Si(s)": [1.74]}, "own_bonds_Å": {"C2–C6": 1.52, "C6–C8": 1.52, "C13–C17": 1.52, "C17–C19": 1.52, "Ti1–O23": 1.8, "C17–O23": 1.43, "C24–C28": 1.52, "C28–C30": 1.52, "Ti1–O34": 1.81, "C28–O34": 1.43, "C35–C39": 1.52, "C39–C41": 1.52, "Ti1–O45": 1.78, "C39–O45": 1.42}, "bader_charge_e": -0.35, "bader_charges_e": {"Ti1": 1.96, "C2": 0.03, "C6": 0.45, "C8": 0.02, "O12": -1.33, "C13": 0.03, "C17": 0.52, "C19": 0.03, "O23": -1.06, "C24": 0.02, "C28": 0.52, "C30": 0.03, "O34": -1.07, "C35": 0.02, "C39": 0.51, "C41": 0.03, "O45": -1.08}, "work_function_eV": {"the_layer_alone": 4.49, "with_it": 3.63}, "wavenumbers_cm-1": "26 34 40 44 52 59 66 70 73 77 78 80 88 94 101 108 112 119 165 183 186 229 235 237 243 245 249 270 274 287 292 307 318 319 328 395 414 416 428 442 444 446 453 557 564 597 617 820 843 844 846 898 899 901 901 904 913 913 914 915 956 972 1001 1084 1094 1098 1112 1113 1115 1119 1120 1146 1147 1150 1152 1304 1307 1308 1312 1314 1315 1316 1327 1340 1341 1343 1348 1358 1360 1360 1364 1421 1423 1425 1426 1427 1427 1432 1433 1436 1438 1439 1440 1448 1450 1457 1458 2887 2889 2897 2935 2937 2937 2938 2941 2942 2945 2947 2952 2997 3005 3006 3007 3011 3012 3014 3016 3017 3017 3019 3022 3023 3023 3026 3029", "to_the_nearest_spectators_Å": ["H40–H(l) 1.95", "Ti1–H(l) 2.23", "H29–H(l) 2.26"]}}, "notes": ["The two faces' tops are bound in unlike ways, so their difference includes a change of path.", "In RPBE the reactant lies above the free molecule at this structure, so barriers and rates from that state mean little there."], "doubts": ["The barrier to getting through the layer from the gas has no estimate here, and may be what limits this step.", "Some of these results are doubtful; see the notes after them."], "notes_on_the_results": {"doubts": ["Ti(CH3CH(CH3)O)4*, with the layer, moves an atom of the slab by about 1.39 Å, so it doesn't simply lie on the face as that was cut.", "On a rigid slab the saddle has no imaginary mode, so its lowest one is left out of the rates."]}, "run_times": ["a search for a fragment's layers with the learned potential PET-MAD (139 atoms): 2,913 s on 16 vCPUs (AMD EPYC).", "anneals by molecular dynamics, and relaxations with a learned potential, and not DFT (120 atoms): 164 s on one shared H100.", "relaxations with a learned potential, and not DFT (120 atoms): 1 s on one shared H100.", "rev-vdW-DF2 relaxation of a slab in our DFT code, 5 runs (120 atoms): 75 to 168 s each on 16 vCPUs (AMD EPYC, Intel Xeon).", "rev-vdW-DF2 single point on a slab in our DFT code, with a search for lower electronic states, 4 runs (120 to 165 atoms): 47 to 217 s each on 16 vCPUs (AMD EPYC, Intel Xeon).", "a search for a fragment's poses with the learned potential PET-MAD (141 atoms): 2,427 s on 16 vCPUs (Intel Xeon).", "a search for a step's saddles with the learned potential PET-MAD, 2 runs (141 to 165 atoms): 2,158 to 5,597 s each on 16 vCPUs (Intel Xeon).", "a search for a fragment's poses among spectators with the learned potential PET-MAD (165 atoms): 3,457 s on 16 vCPUs (AMD EPYC).", "rev-vdW-DF2 search for a saddle and its ends in our DFT code, with the learned potential PET-MAD choosing the steps (165 atoms): 4,439 s on 16 vCPUs (AMD EPYC).", "r²SCAN+rVV10 single point on a slab in our DFT code, with a search for lower electronic states, 2 runs (120 to 165 atoms): 116 to 216 s each on 16 vCPUs (AMD EPYC, Intel Xeon).", "optB88-vdW single point on a slab in our DFT code, with a search for lower electronic states, 2 runs (120 to 165 atoms): 78 to 98 s each on 16 vCPUs (Intel Xeon).", "RPBE single point on a slab in our DFT code, with a search for lower electronic states, 2 runs (120 to 165 atoms): 33 to 38 s each on 16 vCPUs (AMD EPYC, Intel Xeon).", "rev-vdW-DF2 force constants of an adsorbate by finite differences in our DFT code, 8 runs (165 atoms): 711 to 2,332 s each on 16 vCPUs (AMD EPYC, Intel Xeon)."]}